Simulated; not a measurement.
{"formula": "Sr5Co", "space_group": "Pnma", "property": "relaxed structure and formation energy", "method": {"name": "r²SCAN", "program": "dft", "known_error": "On magnetic metals in our tests, it missed measured formation enthalpies by 0.08 eV per atom and volumes by 2% on average. Its competing phases and elements may have used any of our builds. Put on one zero, their energies agreed within 0.13 meV per atom in nine of ten, but about one magnetic run in fifty ended in another state."}, "notes": ["A learned potential took the relaxation's first steps, and DFT finished it. No distortion of lower symmetry was looked for, except any that an order of spins or orbitals brings, so the crystal may be unstable against one.", "The hull is built from a list of measured and predicted phases of these elements, in the same method. Most of those were relaxed by a learned potential and then loosely by DFT, which in a few left the potential's cell as it was.", "In our tests the cohesive energies of 22 transition metals missed by 0.4 eV per atom on average, and a compound carries its elements' errors in proportion.", "The states at the Fermi level are averaged over about 0.1 eV.", "A label such as Sr1 counts that element's sites, in the structure's order.", "Our list of phases has no other structure of this formula, so none was compared.", "r²SCAN puts the magnetic metals Cr, Fe and Co too low in energy beside many of their compounds, so one that has been made can seem unstable, most of all where that element is among its competing phases. In our tests, the formation energies of CoSb, Co₂P, Zr₂Co, HfCo₂, FeGe, FeSi and Cr₃Si lay about 0.1 to 0.2 eV per atom above measured ones, but those of Pt's alloys with Cr or Fe (CrPt₃, FePt, FePt₃ and Fe₃Pt) lay about as far below.", "r²SCAN can give a metal moments that are too large, or that the real one lacks, and can choose the wrong order."], "caution": "Some of these results are doubtful; see the notes after them.", "structure": {"cell": {"a": 8.257, "b": 18.016, "c": 7.546}, "sites": [["Sr", "4c", 0.0972, 0.25, 0.1571], ["Sr", "8d", 0.0436, 0.644, 0.3294], ["Sr", "8d", 0.1847, 0.5593, 0.8479], ["Co", "4c", 0.2577, 0.25, 0.5456]], "relaxed_in": "r²SCAN", "before_relaxation": {"source": "a guess, made by putting other elements into a known structure and scaling its cell", "space_group": "Pnma", "cell": {"a": 8.154, "b": 17.129, "c": 7.24}, "sites": [["Sr", "4c", 0.0921, 0.25, 0.1544], ["Sr", "8d", 0.0344, 0.6458, 0.3233], ["Sr", "8d", 0.1918, 0.5643, 0.8541], ["Co", "4c", 0.2602, 0.25, 0.5348]]}}, "values": {"formation_energy_eV_per_atom": 0.18, "energy_above_hull_meV_per_atom": 180, "cohesive_energy_eV_per_atom": 2.1, "band_gap_eV": 0.0, "states_at_fermi_level_per_eV_per_atom": 0.77, "unenhanced_sommerfeld_coefficient_mJ_per_K2_per_mol_of_atoms": 1.81, "density_g_per_cm3": 2.94, "volume_Å3_per_atom": 46.77, "magnetic_order": "antiferromagnetic", "kind_of_order_is_decided_in_this_method": true, "net_moment_μB_per_formula_unit": 0.0, "dimensions_of_bonding": 3, "is_polar": false, "nearest_neighbours_Å": {"Sr–Co": 3.19}, "neighbours": {"Sr1": "2 Co at 3.19 and 3.22 Å (143° apart) and 4 Sr (2 at 4.14 and 2 at 4.15 Å)", "Sr2": "2 Co at 3.28 and 3.30 Å (103° apart) and 11 Sr at 3.82 to 4.47 Å", "Sr3": "1 Co at 3.78 Å and 12 Sr at 4.11 to 4.47 Å", "Co": "8 Sr (6 at 3.19 to 3.30 and 2 at 3.78 Å)"}, "lowest_mixture_of_other_formulas": [{"formula": "Sr", "share_of_atoms": 0.833}, {"formula": "Co", "share_of_atoms": 0.167}], "energy_above_that_mixture_meV_per_atom": 180}, "notes_on_the_results": {"notes": ["The formation energy is relative to fcc Sr (ferromagnetic in r²SCAN, unlike the real metal; the moments lower that metal by about 8 meV per Sr atom) and ferromagnetic fcc Co (lower in r²SCAN than its usual form).", "In its magnetic order, a distortion strains the crystal by up to 0.7% and shifts atoms by up to 0.03 Å, which is averaged out in the structure that is given."]}, "run_times": {"relaxation_and_ground_state": ["The learned potential PET-OMat, first guess at the structure, which DFT may not use (24 atoms): 7 s on 4 vCPUs (AMD EPYC).", "r²SCAN single point (24 atoms, 12 k-points, spin-polarised): 3.8 min on 4 vCPUs (Intel Xeon).", "r²SCAN single point, 15 runs (light settings): from 23 s (24 atoms, 48 k-points) to 5.0 min (48 atoms, 24 k-points, spin-polarised) on 16 vCPUs (Intel Xeon), summing to 41 min.", "r²SCAN relaxation, 4 runs (spin-polarised): from 5.3 min (24 atoms, 48 k-points, 6 steps) to 13 min (24 atoms, 80 k-points, 4 steps) on 16 vCPUs (Intel Xeon), summing to 36 min.", "r²SCAN single point with band energies (48 atoms, 40 k-points, bands at 55 k-points, spin-polarised): 19 min on 16 vCPUs (Intel Xeon).", "Together these used 26 vCPU-hours."]}}